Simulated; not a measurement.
{"kind": "the pinning of a ferroelectric domain wall by a point defect", "material": "ZrO₂", "phase": "the polar orthorhombic phase (Pca2₁), with its long axis a, its polar and spacer layers of oxygen stacked along b, and its polar axis c. Its non-polar parent is taken as the cubic fluorite", "condition": "on its own relaxed lattice", "wall": "180° wall on (100), with the tetragonal pattern reversed and the polar layers in register", "domains": "B is A under the operation (a,b,−c) about a cation's site of the cubic fluorite. The tetragonal pattern is the oxygen columns' alternating shift along a.", "route": "As the wall moves, the threefold oxygens pass through the cations' plane, into the next tetrahedron along c.", "defect": "Al in place of Zr paired with a vacancy of O, with a charge of +1", "site": "at (0, 0, 0) and (0.25, −0.25, −0.25) of the non-polar parent's cell. The oxygen's site has 3 cation neighbours in A and 3 in B", "method": "Plane-wave PAW DFT at 0 K, with no applied field and no zero-point energy, in our DFT code, whose builds are named with the runs below. The main method is r²SCAN+rVV10, on whose forces the structures were relaxed. The periodic cell has 192 sites and two walls, and is 42 Å long. Its vectors are held at the clean cell's, midway through a step. The defect repeats every 7.2 Å along the wall, one to 51 Å², and every energy is for that area. A uniform background balances its charge, with no correction. Its images make a charged sheet, whose field can attract a wall that is more polarisable than a domain. One wall was put at 6 places, 2.6 Å apart. At each, the defect began on its own site, wherever the switching had carried that, and its diffusion wasn't searched. Deep in a domain the defect lies 12.5 Å or more from either wall. Each time DFT relaxed it, the learned potential PET-MAD then relaxed 11 shaken copies, and DFT tried the lowest other forms that it found, and those from the wall's other places, if any. PET-MAD also relaxed up to 27 starts each time with one nearby oxygen moved by about 1 Å. DFT tried up to three low forms from those, and any like forms from the other places, short of a hop, which lowered none of the structures. Switching carries one part of the defect along, and a wall that leaves it behind wasn't calculated. At its lowest place, the host's moves and any empty site count from a clean cell whose wall lies only about there, which can shift them by 0.1 Å or more. A climbing elastic band joins each place to the next. It began on the clean wall's path, and on another too where PET-MAD found a lower one from other orders of the moving rows. The values in r²SCAN, PBEsol, LDA and HSE06 are single points on the main method's structures, stretched to each one's own lattice, which tend to agree better than separate relaxations would. Our DFT code's energies are on a shifted 2×2×1 k-mesh, at a cutoff of 540 eV (510 in HSE06). Its search for lower electronic states was on for each of those points, which were closed shells, without spin.", "numerical_checks": "For 55 cases in AlN, GaN and ZnO, a cell of 1.5 or 2 times the area, with longer columns, changed 54 bindings by 0.012 eV on average (7% of their mean size, and 0.15 eV at most, though some under 0.04 eV rose by half or more), and one by 0.22 eV, or 46% (GaN's N vacancy with a charge of +3, which took another form in the wider cell). But the barrier through the defect, less the clean wall's, fell in 46 of the 47 that have one, on average by about 100% of its mean size, and in nine enough to change its sign. For three defects in PbTiO₃, at 2.25 times the area, those two changes were 27% and 87%. For six at HfO₂'s Pbca wall, at twice the area, they were 7% and 104%, and for a charged vacancy the second changed sign. At another of HfO₂'s (010) walls three bindings fell by 8 to 38%, most for a charged vacancy that had held the wall partway through a step. So barriers, and such bindings, hold only for the cell that is named. Other walls of fluorites, and the niobates, hadn't been compared so. In 16 cases VASP's bindings on the same structures differed by 4% on average. Three times as many shaken copies changed none of 15 defects in AlN, HfO₂ and PbTiO₃ by over 1 meV, but shakes can miss a lower form altogether. Only fluorites can have had such starts, and the method says if they did. ", "lab_check": "No measured wall energy, barrier or binding energy was found for HfO₂ or ZrO₂, so these values are unchecked. Of the first twelve 180° walls calculated in Hf₀.₅Zr₀.₅O₂, the main method's lowest is the one that is locally Pbca, which is the one that has been imaged (PMC8814215). That is a weak test, since earlier calculations agree. A preprint's line scans find more La at two of HfO₂'s walls than in the domains (arXiv:2603.15041), and our mark, set beforehand, was that La paired with a vacancy binds by over 0.05 eV at more than half of the walls. It does so at four of the six that were calculated, one of them by only 0.07 eV, and the other two give no binding, since the vacancy hops. That too is weak, as it tests only a sign, and our rule for telling a hop was settled after those runs.", "doubts": ["The defect's own distortion blurs where the wall lies, so the wall's places are only numbered, as the bands join them. A wall can slide as it relaxes, and several starts can end as one, so the numbered places needn't be those where it was put, nor evenly spaced.", "Some of these results are doubtful; see the notes after them."], "frame": "The wall lies in the xy plane, with the domain A above it and B below, and a step moves it upwards, so that B grows. From the non-polar parent, A's cations are shifted against its anions towards +x, and B's towards −x, and at a 90° wall both towards +z as well. A row is a line of atoms along x.", "clean_wall's_barrier_eV": {"r²SCAN+rVV10": 0.077, "r²SCAN": 0.071, "PBEsol": 0.086, "LDA": 0.103, "HSE06": 0.079}, "in_r²SCAN+rVV10": {"clean_wall_energy_mJ_per_m2": 232, "single_domain": {"lattice_Å": {"a": 5.271, "b": 5.06, "c": 5.083}, "change_of_polarisation_as_the_wall_passes_by_Berry_phases_µC_per_cm2": 132.8}, "deep_in_A": {"furthest_move_of_a_host_atom": "O, by 0.33 Å"}, "deep_in_B": {"Al in place of Zr": {"distances_to_the_nearest_counter_ions_Å": [1.84, 1.89, 1.9, 1.9, 2.05, 2.65, 2.89, 3.04], "Bader_charge": 2.59}, "a vacancy of O": {"distances_of_the_nearest_counter_ions_from_the_empty_site_Å": [2.12, 2.17, 3.32]}, "from_the_first_part_to_the_second_Å": [-3.31, -0.96, 0.82], "furthest_move_of_a_host_atom": "O, by 1.12 Å"}, "at_the_lowest_of_the_wall's_places": {"note": "The defect has left its named site here."}}, "from_the_last_filled_level_to_the_first_empty_one_on_the_k-mesh_deep_in_A_deep_in_B_and_at_the_lowest_place_eV": {"about": "The charged sheet bends the bands across this cell, which can narrow these by 1 eV or more, and in a squat cell its images can widen them. So they're neither the crystal's gap nor a lone defect's level.", "r²SCAN+rVV10": [3.34, 3.18, 3.96], "HSE06": [4.42, 4.21, 5.02], "with_the_walls_and_no_defect": {"r²SCAN+rVV10": 4.28, "HSE06": 5.4}}, "structure_in_r²SCAN+rVV10": {"about": "The atoms within 3.9 Å of the first-named part of the defect at the lowest of the wall's places, in Å from it. It has hopped there, and a vacancy's centre is still its old site.", "atoms": ["Al 0.000 0.000 0.000", "O -0.794 -1.540 -0.504", "O 1.166 0.993 -1.013", "O 1.366 -0.925 0.957", "O -1.034 0.887 1.336", "O -1.343 1.077 -1.272", "O 1.466 1.637 1.618", "O 1.745 -1.623 -1.719", "Zr -0.071 2.396 -2.330", "O -0.774 -0.940 -3.177", "Zr 2.535 2.410 -0.027", "Zr -0.072 -2.628 -2.345", "Zr 2.534 -0.014 2.492", "O -3.298 -0.963 0.938", "Zr -2.508 0.055 2.543", "O -0.849 3.429 -0.532", "Zr -0.015 2.255 2.779", "Zr -2.626 2.440 -0.086", "Zr 2.456 -2.620 -0.086", "Zr 2.483 0.069 -2.667", "Zr -2.547 -2.650 -0.027", "Zr -2.601 0.053 -2.661", "O -1.630 -1.612 3.149"]}, "notes_on_the_results": {"doubts": ["Deep in B the defect shifted 1 of the rows beside it by over a third of a reversal.", "In 1 of the 13 states, which are marked below, an atom has entered the vacancy's cage of counter-ions or gone over halfway to its site, or lies over 1.8 Å off the clean wall's path. Their energies include that hop, so no binding, barrier or difference between the domains is given that would rest on them.", "In 3 of the 8 relaxed structures, which are marked below, a host atom lies over 1 Å from its place in the clean cell, so the defect has changed its form there. Any value that rests on them includes that change, which in so narrow a cell can take in a whole layer of oxygen. Such a layer can be half reversed, so the wall's places are then only nominal, a lower form at one place may have been refused as another's, and one step's barrier isn't like for like with other defects'."]}, "run_times": ["r²SCAN+rVV10 relaxation of the unit cell in our DFT code, with starts or steps proposed by the learned potential PET-MAD, and its Berry phases (12 atoms): 42 s on 8 vCPUs (AMD EPYC).", "r²SCAN+rVV10 relaxations and elastic bands of a clean wall in our DFT code, with starts or steps proposed by the learned potential PET-MAD and a rough term for long-range fields (96 atoms): 1,912 s on 16 vCPUs (Intel Xeon).", "r²SCAN+rVV10 single points in our DFT code, with a search for lower electronic states, 3 runs (96 to 192 atoms): 589 to 2,342 s each on 16 vCPUs (Intel Xeon).", "r²SCAN+rVV10 relaxations and elastic bands of the clean wall in the defect's cell, in our DFT code, with starts or steps proposed by the learned potential PET-MAD (192 atoms): 2,374 s on 32 vCPUs (AMD EPYC).", "r²SCAN+rVV10 relaxations of the defect with the wall at one place, in our DFT code, with starts or steps proposed by the learned potential PET-MAD, 8 runs (191 atoms): 326 to 2,013 s each on 16 vCPUs (AMD EPYC, Intel Xeon).", "r²SCAN+rVV10 relaxations in our DFT code, where the defect's forms at the wall's places differed, from each other's, 2 runs (191 atoms): 398 to 1,021 s each on 16 vCPUs (Intel Xeon).", "a search by the learned potential PET-MAD for forms of the defect with one anion moved far, and r²SCAN+rVV10 relaxations in our DFT code of any low ones, 8 runs (191 atoms): 289 to 804 s each on 16 vCPUs (AMD EPYC, Intel Xeon).", "r²SCAN+rVV10 elastic bands of one step of the wall, in our DFT code, with starts or steps proposed by the learned potential PET-MAD, 5 runs (191 atoms): 1,049 to 2,688 s each on 16 vCPUs (AMD EPYC, Intel Xeon).", "r²SCAN relaxation of the unit cell in our DFT code, with starts or steps proposed by the learned potential PET-MAD, and its Berry phases (12 atoms): 49 s on 8 vCPUs (AMD EPYC).", "r²SCAN single points in our DFT code, with a search for lower electronic states, 2 runs (191 to 192 atoms): 1,275 to 1,632 s each on 16 vCPUs (AMD EPYC, Intel Xeon).", "PBEsol relaxation of the unit cell in our DFT code, with starts or steps proposed by the learned potential PET-MAD, and its Berry phases (12 atoms): 51 s on 8 vCPUs (AMD EPYC).", "PBEsol single points in our DFT code, with a search for lower electronic states, 2 runs (191 to 192 atoms): 203 to 506 s each on 16 vCPUs (AMD EPYC, Intel Xeon).", "LDA relaxation of the unit cell in our DFT code, with starts or steps proposed by the learned potential PET-MAD, and its Berry phases (12 atoms): 42 s on 8 vCPUs (AMD EPYC).", "LDA single points in our DFT code, with a search for lower electronic states, 2 runs (191 to 192 atoms): 201 to 562 s each on 16 vCPUs (AMD EPYC, Intel Xeon).", "HSE06 relaxation of the unit cell in our DFT code, with starts or steps proposed by the learned potential PET-MAD (12 atoms): 51 s on 8 vCPUs (AMD EPYC).", "HSE06 single points in our DFT code, with a search for lower electronic states, 2 runs (191 to 192 atoms): 3,836 to 6,439 s each on 32 vCPUs (AMD EPYC, Intel Xeon)."]}